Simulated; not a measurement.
{"formula": "Y2CuAu3Ga4", "space_group": "P-4m2", "property": "Mössbauer parameters", "of": {"nucleus": "197Au"}, "method": {"name": "r²SCAN", "program": "dft", "known_error": "Those of linear gold(I) were 11 to 38% too small, and those of square-planar gold(III) up to 1.9 mm/s off, most of all where the measured one is near zero."}, "notes": ["Spin–orbit coupling is left out, which can move the gradients at and beside Au. In our tests it moved some heavy elements' by next to nothing, and Bi's in Bi₂Se₃ by over half.", "The line was fitted to shifts from −1.47 to +2.45 mm/s, so one outside that range may be further off."], "caution": "Some of these results are doubtful; see the notes after them.", "structure": {"cell": {"a": 4.205, "c": 10.715}, "sites": [["Y", "2g", 0, 0.5, 0.2408], ["Cu", "1a", 0, 0, 0], ["Au", "1b", 0.5, 0.5, 0], ["Au", "2g", 0, 0.5, 0.6403], ["Ga", "1c", 0.5, 0.5, 0.5], ["Ga", "1d", 0, 0, 0.5], ["Ga", "2g", 0, 0.5, 0.8716]], "relaxed_in": "r²SCAN", "starting_structure": "a calculated one from the Alexandria database"}, "values": {"sites": {"Au1": {"isomer_shift_mm_per_s": null, "quadrupole_splitting_mm_per_s": -0.62, "Vzz_1e21_V_per_m2": -5.84, "asymmetry": 0, "Vzz_axis": "along c"}, "Au2": {"isomer_shift_mm_per_s": null, "quadrupole_splitting_mm_per_s": 0.07}}}, "ground_state": {"method": "r²SCAN", "program": "dft", "energy_above_hull_meV_per_atom": 11, "magnetic_order": "none"}, "notes_on_the_results": {"notes": ["The parameters are for atoms at rest. Velocities are for the γ ray of 77.3 keV. The splitting has the sign of eQVzz, for the ground level's tabulated quadrupole moment Q of +547 mb (Stone, IAEA, INDC(NDS)-0833, 2021). A site's number counts its element's sites in the structure's order.", "At Au1 the isomer shift comes out as +3.65 mm/s.", "At Au1, a coarser mesh of k-points changes the quadrupole splitting by 0.03 mm/s.", "At Au2 the isomer shift comes out as +4.67 mm/s.", "At Au2, a coarser mesh of k-points changes the quadrupole splitting by 0.02 mm/s.", "So its gradient, in 10²¹ V/m², isn't given as a value: Vzz = +0.65 at right angles to c and η = 0.60.", "By Löwdin's projections in the DFT code, Au1's d orbitals hold 9.56 electrons, and dxy + dx²−y² − (dxz + dyz)/2 − dz² is +0.02, with z along the axis of Vzz; Au2's d orbitals hold 9.53 electrons, and dxy + dx²−y² − (dxz + dyz)/2 − dz² is 0.00, with z along the axis of Vzz. These counts move charge from anions to cations, so they compare only between sites with like neighbours, and to about 0.03 electron. A positive imbalance makes Vzz more positive, but uneven p orbitals, which aren't counted, often outweigh it.", "The isomer shift is against a source in Pt, from the density at the nucleus by a straight line that is fitted to the measured shifts of 12 sites. It misses those by nearly a fifth of their range, so the shift isn't given as a value."]}, "run_times": {"this_property": ["r²SCAN single point with electric field gradients (10 atoms, 2,000 k-points): 1.7 min on 4 vCPUs (Intel Xeon).", "r²SCAN single point with electric field gradients on a coarser k-mesh as a check (10 atoms, 968 k-points): 68 s on 4 vCPUs (Intel Xeon).", "r²SCAN single point (10 atoms, 432 k-points): 44 s on 4 vCPUs (AMD EPYC).", "Together these used 14 vCPU-minutes."]}}